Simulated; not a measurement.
{"formula": "SrTiTeO6", "space_group": "P-31c", "property": "spin–orbit splittings at the band edges", "method": {"name": "r²SCAN with spin–orbit coupling", "program": "dft", "known_error": "In our tests on 11 semiconductors with no atom heavier than tellurium, r²SCAN's split-off energies were typically 5% under the measured ones (in Carrier and Wei, arXiv:cond-mat/0403409), while its gaps are usually too narrow, and its spin splittings have had only one test against measurement (Sakano et al., arXiv:1205.3005)."}, "notes": ["The bands, and so the gap, were made self-consistent with spin–orbit coupling, with no atom moved.", "The crystal has an inversion, which with time reversal keeps every level twofold, so no band's spins are split.", "The remaining notes are on the crystal's structure and ground state.", "In a wide-gap oxide of Ti, V, Nb, Ta, Mo or W, the gap in r²SCAN is typically 0 to 15% below the measured edge of absorption, by our tests."], "values": {"r²SCAN_gap_without_the_coupling_eV": 3.15, "r²SCAN_gap_with_the_coupling_eV": 3.16, "valence_top_at": "M", "conduction_bottom_at": "Γ", "valence_spin_splitting_meV": 0, "valence_spin_splitting_coefficient_α_eV_Å": 0, "conduction_spin_splitting_meV": 0, "conduction_spin_splitting_coefficient_α_eV_Å": 0}, "structure": {"cell": {"a": 5.198, "c": 10.709}, "sites": [["Sr", "2b", 0, 0, 0], ["Ti", "2c", "1/3", "2/3", 0.25], ["Te", "2d", "2/3", "1/3", 0.25], ["O", "12i", 0.006, 0.3852, 0.649]], "relaxed_in": "r²SCAN", "starting_structure": "a calculated one from the Alexandria database"}, "ground_state": {"method": "r²SCAN", "program": "dft", "energy_above_hull_meV_per_atom": 0, "magnetic_order": "none"}, "notes_on_the_results": {"notes": ["Without the coupling, neither edge is a threefold level that lies clear of the other bands, so no split-off energy is given."]}, "run_times": {"this_property": ["r²SCAN+SOC single point with band energies (18 atoms, 48 k-points, with a search for the band edges over many further k-points): 10 s on 16 vCPUs (AMD EPYC)."]}}